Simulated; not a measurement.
{"formula": "ZrO2", "space_group": "Pca2_1", "property": "point defect", "of": {"defect": "Nb on Zr's site"}, "method": {"name": "r²SCAN supercell at one k-point, searched from several starting structures in PBEsol, relaxed in VASP, given its energies by single points in our DFT code, corrected for its size, and set against HSE06's band edges, with VASP's changes of energy in a larger supercell of 192 atoms", "program": "VASP 6.6.1 for the supercells' structures, with our DFT code for their energies, our DFT code for the band edges and the permittivity, and pydefect 0.10.1 for the correction", "known_error": "Twenty donors' levels were 0.15 eV from measured ones on average, but the seven deeper than 0.1 eV were 0.4 off and the worst 1.4; formation energies were 0.5 eV off for Schottky and Frenkel pairs, nearly all in halides, and a like calculation of neutral oxygen vacancies was 0.8 eV off; those tests had no larger supercell. All those tests but the oxygen vacancies' had VASP's energies for the supercells, and not our DFT code's. The cells weren't relaxed again in our DFT code, which would usually change the energies only slightly. A capture's relaxation and emission peak are more sensitive to that."}, "notes": ["Charges from +1 to −1 were calculated, in a supercell of 96 atoms whose images lie 10.6 Å apart. There, at one mean-value k-point, away from Γ, VASP relaxed 19 defect structures with PBEsol, and then, with r²SCAN, the best at each charge that the defect held. A relaxation stops, often at its first step in the second functional, once it is predicted to gain under 4 meV more in the first or 8 meV in the second, and that gain is counted. One that runs out of steps may have up to 50 meV left. The size correction (after Kumagai and Oba) uses a static permittivity of 22 to 28 by axis.", "Where Nb has a partly filled d or f shell, its levels are less sure, since r²SCAN misplaces such a shell.", "Each charge's spin was chosen in PBEsol, at a k-point that splits degenerate levels, so a higher one may be the true one. Only the nearest neighbours are listed, so longer bonds may be left out. HSE06 often makes so wide a gap too narrow, by a few tenths of an eV or, in the widest, by over 2 eV, so levels may lie further from one edge or both than is given, and one just inside the true gap may be missed. The edges' error also passes into the formation energies of charged states, and of those with a shallow or localised carrier.", "The remaining notes are on the crystal's structure and ground state.", "The gap in r²SCAN is typically 20 to 30% too narrow, by our tests."], "structure": {"cell": {"a": 5.287, "b": 5.073, "c": 5.098}, "sites": [["Zr", "4a", 0.0306, 0.2336, 0], ["O", "4a", 0.1342, 0.4323, 0.3582], ["O", "4a", 0.2294, 0.9637, 0.7512]], "relaxed_in": "r²SCAN", "starting_structure": "a calculated one from the Materials Project"}, "values": {"host_band_gap_eV": 5.5, "stable_charges": [1, 0, -1], "transition_levels": [{"charges": "+1/0", "above_valence_band_eV": 4.0, "below_conduction_band_eV": 1.49}, {"charges": "0/-1", "above_valence_band_eV": 4.36, "below_conduction_band_eV": 1.14}], "formation_energy_with_fermi_level_at_valence_band_top_eV": {"+1": -3.43, "0": 0.57, "-1": 4.93}, "formation_energy_with_fermi_level_in_mid_gap_eV": -0.68, "growth_for_these_energies": {"favours_the_defect": "most", "chemical_potentials_from_elements_at_0_K_eV": {"Nb": -1.34, "Zr": -4.13}, "in_equilibrium_with": ["solid NbO₂ from the Materials Project"]}, "unpaired_electrons": {"+1": 0, "0": 1, "-1": 2}, "capture_of_a_carrier": {"charge_before": 0, "captures": "hole", "zero_phonon_line_eV": 4.0, "relaxation_energy_eV": 0.88, "mean_phonon_energy_meV": 75, "huang_rhys_factor": 11.7, "classical_barrier_to_nonradiative_capture_eV": 2.76, "emission_peak_if_radiative_eV": 3.12, "emission_width_at_300_K_eV": 0.64}}, "ground_state": {"method": "r²SCAN", "program": "our DFT code", "energy_above_hull_meV_per_atom": 17, "magnetic_order": "none"}, "notes_on_the_results": {"notes": ["Aligned by the mean electrostatic potential, HSE06's valence-band top lies 0.73 eV below r²SCAN's, and its conduction-band bottom 0.38 eV above r²SCAN's, whose gap is 4.39 eV with the supercell's settings. Unless it is said below, a deep level stays put while those edges move, so its depth changes by that edge's shift.", "The formation energies and levels are from single points in our DFT code with r²SCAN, at the same k-point, on the structures that VASP relaxed: the perfect cell's and the defect's at charges of +1, 0 and −1. The elements' energies are our DFT code's too, as the chemical potentials are. The structures, the spins, the orbitals that decide which states count, the changes in the larger supercell and the relaxation that follows a capture are VASP's. So are r²SCAN's own gap and band edges above, and the energy by which the perfect crystal traps a carrier, which therefore compares only roughly with the energies here.", "With r²SCAN, VASP also relaxed the states that are stable or nearly so in a larger supercell, of 192 atoms whose images lie 14.4 Å apart, and corrected them likewise. That changed their energies by −0.01 eV at +1, −0.01 eV at 0 and +0.02 eV at −1. The results include those changes, while the structures, the relaxation that follows a capture and any other state's energy are the first cell's. Counting from the valence-band top, the first cell alone gave (+1/0) at 4.00 eV; (0/−1) at 4.34 eV.", "At a charge of +1, it has 7 O at 1.92 to 2.24 Å, where Zr had 7 O at 2.04 to 2.27 Å. At a charge of 0, with one unpaired electron and 89% of the atoms' spin on one Nb, it has 7 O at 2.05 to 2.27 Å, where Zr had 7 O at 2.04 to 2.27 Å. At a charge of −1, with two unpaired electrons and 86% of the atoms' spin on one Nb, it has 7 O at 2.13 to 2.32 Å, where Zr had 7 O at 2.04 to 2.27 Å.", "Lower forms of this crystal don't count as competing phases. So where a listed phase is only such a form with defects in it, as judged by its atoms' distances to their neighbours, its energy is raised by this crystal's height above that form.", "At a charge of 0 the defect can capture a hole from the valence-band top, which frees 4.00 eV. The atoms then move, by 1.4 amu^½ Å in mass-weighted distance, and give 0.88 eV to phonons, so the emission peaks at 3.12 eV. Of that relaxation, 0.30 eV is the correction for the cell's size, mostly for the ions' polarisation beyond it. The motion and its forces are only those within the cell. By the forces that set off that motion, the phonons' mean energy is 75 meV, and so the Huang–Rhys factor is 12. That makes the band 0.61 eV wide at half its height in the cold, and 0.64 eV at 300 K. The two states' parabolas cross 2.8 eV up, which is the classical barrier to capture without light. Any error in HSE06's gap passes into these energies. Stiff modes rule the phonons' mean energy, so the Huang–Rhys factor is a lower bound. The hole is taken from its band's edge, though by this method it first traps itself in this crystal, by 0.52 eV, which would lower the zero-phonon line by as much. In our tests in GaN, this method's emission peaks were 0.15 to 0.9 eV too low.", "O₂ is taken as no richer than at 1000 K and 1 bar, and all else is at 0 K. With the Fermi level less than 3.43 eV above the valence-band top, or less than 0.57 eV below the conduction-band bottom, its energy is below zero, so it would form until it had pushed the Fermi level back.", "The remaining notes are on the crystal's structure and ground state.", "The crystal lies 17 meV per atom above another structure of this formula, a measured one (COD 2300296) in space group P2_1/c."]}, "run_times": {"this_property": ["Our DFT code, r²SCAN single point, 5 runs: from 4 s (12 atoms, 72 k-points) to 5.7 min (96 atoms, 1 k-point, spin-polarised, charged cell) on 4 vCPUs, summing to 10 min.", "Our DFT code, HSE06 single point with band energies (12 atoms, 36 k-points, bands at 8 k-points): 55 s on 16 vCPUs (Intel Xeon).", "Our DFT code, r²SCAN single point with band energies (12 atoms, 128 k-points, bands at 4 k-points): 6 s on 4 vCPUs (AMD EPYC).", "Our DFT code, r²SCAN DFPT Γ-point phonons, permittivity and Born charges with their ground state (12 atoms, 72 k-points, further k-points of its own for the field's response): 13 s on 16 vCPUs (AMD EPYC).", "pydefect, finite-size charge corrections, 23 runs: 2 to 3 s each on 4 vCPUs (AMD EPYC), summing to 47 s.", "Its runs, timed or not, include those on the perfect crystal, and any on an element, but not those behind its hull of competing phases."]}}